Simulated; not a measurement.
{"material": "amorphous Hf₆₃Al₃₇ oxynitride with 47% N", "family": "amorphous high-κ oxides", "design": {"base": "Hf", "second": "Al", "second_percent": 37, "third": null, "third_percent": 0, "fourth": null, "fourth_percent": 0, "nitrogen": 47}, "nominal_atomic_percent": {"Al": 14.98, "Hf": 25.51, "N": 27.97, "O": 31.54}, "method": "The learned potential PET-MAD-S 1.6 cooled 6 melts of about 101 atoms (starting temperature 4300 to 4400 K) at 95 to 97 K/ps, with its pressure corrected to DFT's, to 45% of their starting temperature, and then to 300 K in a few ps. r²SCAN+rVV10 then relaxed each glass's atoms and volume at 0 K. Springs kept the hot anions from pairing. So fast a quench leaves more disorder than a real glass has, and the composition may really crystallise or unmix. VASP then calculated the cells in r²SCAN+rVV10 at one k-point, without spin. A cell counts as relaxed if no force is over 0.15 eV/Å. A learned potential proposes how the ions follow a strain or a field, and directions in which it slides are pinned. That can leave one cell's modulus a fifth too high. The moduli are Voigt's averages, an upper bound. Neighbours are counted within 1.32 times the cation's usual distance to its three nearest anions, and their means are over the cations. The mean bond length averages each kind of bond's median. The formation energy is from the elements' crystals and molecules, whose runs had their own cutoff and k-meshes, with no correction. The electrons' responses are plain r²SCAN's. The spectrum is of independent electrons on a finer mesh, with the empty bands raised by HSE06's shift. Tauc's line is fitted where α is 30,000 to 200,000 per cm, and no gap is given where it ends well below the cells' lowest transitions. The index is at 633 nm, from ε∞ in a finite field, with that spectrum's dispersion.", "check_against_measurements": {"summary": "Against measurements on dense films and bulk glasses of oxides and oxynitrides, this method's mean error, and its root-mean-square error in a change, were: density 1% low and 5% (45 cases); Young's modulus 18% low and 21% (29 cases); index 1% high and 3% (34 cases); dielectric constant κ 3% low and 37% (76 cases); Tauc gap 13% low and 23% (31 cases, and 1 with no value). Over amorphous materials of all sorts, they were 1% high and 2% for 50 bond lengths, and 1% high and 13% for 53 coordination numbers. No formation energy or thermal conductivity was compared.", "properties": {"density": {"bar": "met", "least_change_taken_as_resolved": "12%"}, "Young's modulus": {"bar": "missed, with an error in a change of 21% (23% among films), against a bar of 11% and 64% for predicting no change", "least_change_taken_as_resolved": "26%"}, "refractive index": {"bar": "missed, with an error in a change of 4.1% among films, against a bar of 3.5% and 19% for predicting no change", "least_change_taken_as_resolved": "7%"}, "dielectric constant κ": {"bar": "missed, with an error in a change of 37% (45% among films), against a bar of 15% and 90% for predicting no change", "least_change_taken_as_resolved": "57%"}, "Tauc gap": {"bar": "missed, with an error in a change of 23%, against a bar of 9% and 39% for predicting no change", "least_change_taken_as_resolved": "26%"}, "mean bond length": {"bar": "missed, with an error in a change of 2.7% among films, against a bar of 2% and 22% for predicting no change", "least_change_taken_as_resolved": "4%"}, "mean coordination number": {"bar": "missed, with an error in a change of 13% (15% among films), against a bar of 10% and 69% for predicting no change", "least_change_taken_as_resolved": "17%"}}}, "density_g_per_cm3": {"mean": 7.982, "standard_error": 0.077, "cells": 6}, "youngs_modulus_gpa": {"mean": 163.574, "standard_error": 7.311, "cells": 6}, "refractive_index": {"mean": 2.271, "standard_error": 0.011, "cells": 4}, "static_dielectric_constant": {"mean": 18.654, "standard_error": 0.851, "cells": 4}, "tauc_gap_ev": {"mean": 3.571, "standard_error": 0.137, "cells": 4}, "mean_coordination": {"mean": 5.261, "standard_error": 0.027, "cells": 6}, "mean_bond_length_angstrom": {"mean": 2.049, "standard_error": 0.003, "cells": 6}, "formation_energy_ev_per_atom": {"mean": -2.566, "standard_error": 0.002, "cells": 6}, "reuss_lower_bound_on_youngs_modulus_gpa": 137.935, "neighbours": {"Al": {"N": {"number": 1.956, "median_distance_angstrom": 1.883}, "O": {"number": 2.341, "median_distance_angstrom": 1.824}}, "Hf": {"N": {"number": 3.13, "median_distance_angstrom": 2.14}, "O": {"number": 2.701, "median_distance_angstrom": 2.129}}, "N": {"Al": {"number": 1.053, "median_distance_angstrom": 1.883}, "Hf": {"number": 2.852, "median_distance_angstrom": 2.14}}, "O": {"Al": {"number": 1.115, "median_distance_angstrom": 1.824}, "Hf": {"number": 2.178, "median_distance_angstrom": 2.129}}}, "spectrum": {"note": "Near and below the gap it includes the defect states that so fast a quench leaves.", "photon_energy_ev": [2.6, 3.1, 3.6, 4.1, 4.6, 5.1, 5.6, 6.1, 6.6], "epsilon_2": [0.0, 0.0, 0.056, 0.414, 1.343, 2.514, 3.574, 4.617, 5.078]}, "notes_on_the_results": {"remarks": ["HSE06's highest filled and lowest empty levels at Γ, which may be a defect's, lie 3.24, 3.94, 3.79, 3.60 eV apart in the cells. It puts the six levels on each side of the gap 0.82 eV further apart, on average, than r²SCAN does.", "Tauc's line is fitted to the cells' mean r²SCAN spectrum of independent electrons, raised by that much, where α is 30,000 to 200,000 cm⁻¹. α first reaches 10,000 cm⁻¹ at 3.80 eV and 100,000 cm⁻¹ at 4.55 eV.", "The cells' own indices are 2.265, 2.261, 2.253, 2.302, and those cells' mean density is 7.894 g/cm³."]}, "run_times": ["melt and quench on the learned potential PET-MAD-S 1.6 (with VASP's single points, to correct its pressure), 4 runs (96 to 104 atoms): 3,548 to 7,066 s each on 4 vCPUs (AMD EPYC, Intel Xeon).", "r²SCAN+rVV10 relaxation in VASP, 6 runs (96 to 104 atoms): 268 to 443 s each on 16 vCPUs (AMD EPYC, Intel Xeon).", "r²SCAN response to a field in VASP, 4 runs (96 to 104 atoms): 957 to 2,565 s each on 16 vCPUs (AMD EPYC, Intel Xeon).", "r²SCAN+rVV10 force constants in VASP, 4 runs (96 to 104 atoms): 547 to 743 s each on 16 vCPUs (AMD EPYC).", "r²SCAN+rVV10 elastic constants in VASP, 6 runs (96 to 104 atoms): 728 to 1,395 s each on 16 vCPUs (AMD EPYC, Intel Xeon).", "HSE06 levels in VASP, 4 runs (96 to 104 atoms): 154 to 245 s each on 16 vCPUs (AMD EPYC, Intel Xeon).", "r²SCAN optical spectrum in VASP, 4 runs (96 to 104 atoms): 423 to 822 s each on 16 vCPUs (AMD EPYC, Intel Xeon).", "melt and quench on the learned potential PET-MAD-S 1.6, 2 runs (99 to 104 atoms): 4,198 to 4,563 s each on 4 vCPUs (Intel Xeon)."]}